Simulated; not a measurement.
{"property": "core-level binding energies and their shifts (XPS)", "surface": "bare α-Al₂O₃(0001)", "species": "WF6 (tungsten hexafluoride), after a reaction on the surface. It is split into F4W (bonded to the surface's Al and O) and 2 × F (bonded to the surface's Al). Within the adsorbate 2 W–F bonds opened. Within the slab 1 Al–O bond opened.", "structure_from": "r²SCAN+rVV10 in our DFT code relaxed it, after a search with a learned potential. That search was for the whole adsorbate and met this product on the way, so other products may lie lower, and the barrier to it wasn't calculated. In that functional it lies at -3.83 eV from the clean slab and the free adsorbate.", "series": ["Core levels of the products of the adsorption of compounds of W on bare α-Al₂O₃(0001), changing the ligands", "Core levels of the products of the adsorption of the compounds MF6 on bare α-Al₂O₃(0001), changing the central atom M", "Core levels of the products of the adsorption of WF6 on bare oxides, changing the oxide", "Core levels of the products of the adsorption of WF6 on bare Al₂O₃, changing its form and face", "Core levels of the products of the adsorption of WF6 on α-Al₂O₃(0001), changing how the surface is ended"], "slab": "The slab was cut from the bulk crystal, with 4 Al–O₃–Al layers, of which the lowest is held. Its back is bare and relaxed. Here its cell has 56 Al, 84 O, W and 6 F in all, on 1.37 nm², which makes 0.73 of the added species per nm².", "definition": "A binding energy is the energy that takes one electron out of that atom's core shell, with the other electrons relaxed and the nuclei held, as in the main line of an X-ray photoelectron spectrum (XPS). It counts from the clean face's vacuum level, with the substrate's own lines held where they are on the clean face, as spectra are aligned in practice. A measured spectrum counts from the sample's Fermi level, and so lies several eV lower, so it's the distances between the lines here, the substrate's included, that compare with one. A shift is this line less the other, so that a positive one is a higher binding energy. Its initial-state part is the change in the depth of the shell's Kohn–Sham level without a hole, and its final-state part is the rest, which is negative where the hole is better screened. Satellites, multiplets and vibrations are left out.", "method": "Plane-wave PAW DFT in VASP 6.6.1, in r²SCAN, HSE06 and PBEsol, all on that one structure, with a cutoff of 450 eV, real-space projectors, Gaussian smearing of 0.05 eV, the Γ point, and the Coulomb kernel cut off across the vacuum. The PAW files are Al_GW, O, W_sv_GW and F. Each energy is the difference of two self-consistent total energies, with and without the hole (ΔSCF). The hole is spherical and has no spin, and the rest of the core is frozen. The runs have no spin. The electron leaves the slab. Our own classical correction turns the thin slab, with a hole in every cell, into a thick solid with one hole. It treats the hole as a charge in a layered dielectric (after Komsa and Pasquarello, Phys. Rev. Lett. 110, 095505, 2013), whose permittivity is the slab's own answer to a field in r²SCAN. With a hole the bands' fillings are held, with few or no empty bands, so VASP's warnings of too few bands and of their order are expected. The energy is minimised until a step gains under 3 meV, or for at most 16 steps (twice, if those still gain over 30), in PBEsol from the ground state's orbitals, and then in each other functional from the last one's. That aims at the state which grows out of the ground state, though where the hole pulls an empty level down, electrons can drift into it. Charges are Bader's, from critic2, and count the hole's own. They're only a rough guide to a shift, since a hole makes its atom's basin swell, and the border between two atoms of one element moves easily. So a species' gain of Bader electrons overstates what the hole draws from the slab, most of all where its atom is bonded to the surface. A bond here is a distance within about 0.4 Å of the sum of two covalent radii.", "scale": "The calculation gives only differences, so each functional is made to match one measured line of each element, which no shift depends on: W 4f7/2 at 31.4 eV from the Fermi level in tungsten (as given by the X-Ray Data Booklet), with HSE06 made to match r²SCAN on a smaller cell of it; F 1s at 694.31 eV in HF gas (as given by Beach, 1985); O 1s at 539.9 eV in H2O gas (as given by Ozaki et al., 2016); Al 2p3/2 at 72.7 eV from the Fermi level in aluminium (as given by Preobrajenski et al., 2021), with HSE06 made to match r²SCAN on AlCl3 gas instead. ", "known_errors": "Our lab check was on OH, water and small molecules on oxides, half of them on TiO₂. r²SCAN missed 14 measured shifts between two lines of one element in one sample by 0.30 eV on average, or 11% of their mean size (HSE06 by 0.31 eV and PBEsol by 0.29 eV), and by 1.1 at most, and had the right sign in 14 of the 14 of 0.2 eV or more. It missed 4 distances between lines of unlike elements by 0.34 eV on average, or 0.16% (HSE06 by 0.26 eV and PBEsol by 0.53 eV), and by 0.5 at most. That met our own marks. It had no case like this one, with such a species on this sort of substrate, so these values' errors may be larger. A transition metal's own line in a compound is less sure: r²SCAN missed 6 measured shifts of Ti, Cr, Fe and Co between gases by 0.45 eV on average, or 18% (HSE06 by 0.30 eV). The scale of W and Al is set in a metallic crystal, and carries over to other materials less well. On such scales r²SCAN's binding energies of gases were off from measurements by -0.1 to +0.1 eV for Sn, -1.2 to -0.3 eV for Ti, -1.1 to -0.3 eV for Cr, +0.3 to +0.4 eV for Fe and +0.2 to +0.9 eV for Co (at most 0.3%), and no other element was tested. A distance between such a line and another element's has that error too, and shifts between like compounds should be surer. On the molecules by which we chose the PAW files, r²SCAN's shifts differed on average from those of all-electron PySCF, whose whole core relaxes, by 0.07 eV for W (1%; 4 molecules; 0.03 eV in the final-state part alone), 0.03 eV for F (3%; 8 molecules; 0.01 eV in the final-state part alone), 0.03 eV for O (2%; 8 molecules; 0.05 eV in the final-state part alone) and 0.15 eV for Al (6%; 6 molecules; 0.09 eV in the final-state part alone). In tests on a few insulators and semiconductors, a line moved by 0.03 eV on average and 0.16 at most with the holes twice as far apart, at the same coverage (21 holes, in PBEsol); by 0.03 eV on average and 0.10 at most with a thicker slab (9 holes, in PBEsol); by 0.01 eV on average and 0.08 at most with a finer k-mesh (15 holes, in PBEsol); by 0.03 eV on average and 0.13 at most with a cutoff of 600 eV and exact projectors (9 holes, in r²SCAN). Between our thin slabs of one compound, the distance of the substrate's own lines from each other varies by up to about 0.4 eV (0.7 in SrTiO₃). No shift of a surface species from a free molecule was checked against measurements, and such a one also has the error of the face's vacuum level. The lines are for this coverage, and include the field of the species in the other cells. In three PBEsol tests outside metals, a quarter of the coverage moved a line by 0.14 to 0.37 eV, or 14 to 27% of the species' change to the vacuum level. A line also depends on its structure: bonds 0.02 Å shorter moved one molecule's Hf 4f by 0.22 eV.", "substrate": {"about": "Its own lines are of a hole on one atom near the clean slab's middle, which is only 3 Å under its outermost atoms, moved by their initial-state shifts to the mean of that element's atoms there.", "binding_energy_eV": {"Al 2p3/2": {"r²SCAN": 78.69, "HSE06": 78.57, "PBEsol": 78.47}, "O 1s": {"r²SCAN": 535.34, "HSE06": 535.24, "PBEsol": 535.46}}, "electronic_permittivity_in_the_slab's_middle_in_r²SCAN": 3.2, "change_of_the_vacuum_level_from_the_clean_face's_in_r²SCAN_eV": 1.31}, "lines": [{"line": "W 4f7/2", "atom": "W1", "which_is": "W in F4W, bonded to 4 F, and to 3 O of the surface", "atoms_like_it_with_itself": 1, "bond_lengths_ang": {"F": [1.83, 1.83, 1.84, 2.16], "surface O": [1.86, 2.06, 2.12]}, "height_over_the_clean_face's_outermost_heavy_atom_ang": 1.4, "rerun": "So r²SCAN and HSE06 were run again from r²SCAN's own ground state, which stops sooner, with less of that transfer, and those are the values here. Where a transfer is real, the first value may be the better one. PBEsol's correction for the images takes the new dipole too. At first r²SCAN gave 42.13 eV.", "doubt": "Its energy was slow to settle, probably as electrons drifted into a level that the hole pulls down. So every functional's value may include some or all of that transfer, and a measured line may be split, or lie higher. The functionals differ by over 1 eV, which is far more than usual.", "binding_energy_eV": {"r²SCAN": 42.3, "HSE06": 42.82, "PBEsol": 41.68}, "shifts": [{"from": "free WF6's W bonded to 6 F", "eV": {"r²SCAN": -3.57, "HSE06": -3.63, "PBEsol": -3.5}, "initial-state_part_in_r²SCAN_eV": -1.44, "final-state_part_in_r²SCAN_eV": -2.13}], "in_r²SCAN": {"bader_charge_without_and_with_the_hole_e": [3.23, 3.01], "species'_gain_of_bader_electrons_with_the_hole": 0.77, "correction_for_the_hole's_images_already_included_eV": 2.25}}, {"line": "F 1s", "atom": "F2", "which_is": "F in F4W, bonded to W, and to Al of the surface", "atoms_like_it_with_itself": 1, "bond_lengths_ang": {"W": [2.16], "surface Al": [1.74]}, "height_over_the_clean_face's_outermost_heavy_atom_ang": 1.9, "binding_energy_eV": {"r²SCAN": 691.4, "HSE06": 691.36, "PBEsol": 691.35}, "shifts": [{"from": "free WF6's F bonded to W", "eV": {"r²SCAN": -2.0, "HSE06": -2.09, "PBEsol": -1.99}, "initial-state_part_in_r²SCAN_eV": -1.41, "final-state_part_in_r²SCAN_eV": -0.59}], "in_r²SCAN": {"bader_charge_without_and_with_the_hole_e": [-0.78, -0.02], "species'_gain_of_bader_electrons_with_the_hole": 0.25, "correction_for_the_hole's_images_already_included_eV": 2.36}}, {"line": "F 1s", "atom": "F3", "which_is": "F, bonded to Al of the surface", "atoms_like_it_with_itself": 1, "bond_lengths_ang": {"surface Al": [1.65]}, "height_over_the_clean_face's_outermost_heavy_atom_ang": 2.2, "binding_energy_eV": {"r²SCAN": 688.97, "HSE06": 688.85, "PBEsol": 689.01}, "shifts": [{"from": "free WF6's F bonded to W", "eV": {"r²SCAN": -4.43, "HSE06": -4.6, "PBEsol": -4.33}, "initial-state_part_in_r²SCAN_eV": -4.45, "final-state_part_in_r²SCAN_eV": 0.02}], "in_r²SCAN": {"bader_charge_without_and_with_the_hole_e": [-0.85, 0.01], "species'_gain_of_bader_electrons_with_the_hole": 0.17, "correction_for_the_hole's_images_already_included_eV": 2.42}}, {"line": "F 1s", "atom": "F4", "which_is": "F, bonded to Al of the surface", "atoms_like_it_with_itself": 1, "bond_lengths_ang": {"surface Al": [1.65]}, "height_over_the_clean_face's_outermost_heavy_atom_ang": 2.3, "binding_energy_eV": {"r²SCAN": 689.37, "HSE06": 689.26, "PBEsol": 689.4}, "shifts": [{"from": "free WF6's F bonded to W", "eV": {"r²SCAN": -4.02, "HSE06": -4.19, "PBEsol": -3.94}, "initial-state_part_in_r²SCAN_eV": -4.07, "final-state_part_in_r²SCAN_eV": 0.05}], "in_r²SCAN": {"bader_charge_without_and_with_the_hole_e": [-0.85, 0.01], "species'_gain_of_bader_electrons_with_the_hole": 0.15, "correction_for_the_hole's_images_already_included_eV": 2.44}}, {"line": "F 1s", "atom": "F5", "which_is": "F in F4W, bonded to W", "atoms_like_it_with_itself": 3, "bond_lengths_ang": {"W": [1.83]}, "height_over_the_clean_face's_outermost_heavy_atom_ang": 2.2, "doubt": "Its energy was slow to settle, probably as electrons drifted into a level that the hole pulls down. So every functional's value may include some or all of that transfer, and a measured line may be split, or lie higher. ", "binding_energy_eV": {"r²SCAN": 690.5, "HSE06": 690.52, "PBEsol": 690.48}, "shifts": [{"from": "free WF6's F bonded to W", "eV": {"r²SCAN": -2.89, "HSE06": -2.94, "PBEsol": -2.86}, "initial-state_part_in_r²SCAN_eV": -1.33, "final-state_part_in_r²SCAN_eV": -1.56}], "in_r²SCAN": {"bader_charge_without_and_with_the_hole_e": [-0.55, 0.05], "species'_gain_of_bader_electrons_with_the_hole": 0.37, "range_of_the_like_atoms'_initial-state_shifts_from_this_one_eV": [-0.21, 0.14], "correction_for_the_hole's_images_already_included_eV": 2.37}}, {"line": "O 1s", "atom": "O6", "which_is": "surface O bonded to 3 Al, and to W of the species", "atoms_like_it_with_itself": 2, "bond_lengths_ang": {"Al": [1.94, 1.95, 2.12], "species W": [2.06]}, "height_over_the_clean_face's_outermost_heavy_atom_ang": 0.0, "binding_energy_eV": {"r²SCAN": 536.53, "HSE06": 536.53, "PBEsol": 536.6}, "shifts": [{"from": "the substrate's own line", "eV": {"r²SCAN": 1.19, "HSE06": 1.29, "PBEsol": 1.13}, "initial-state_part_in_r²SCAN_eV": 1.49, "final-state_part_in_r²SCAN_eV": -0.3}], "in_r²SCAN": {"bader_charge_without_and_with_the_hole_e": [-1.48, -0.9], "range_of_the_like_atoms'_initial-state_shifts_from_this_one_eV": [0.0, 0.15], "correction_for_the_hole's_images_already_included_eV": 2.22}}, {"line": "Al 2p3/2", "atom": "Al7", "which_is": "surface Al bonded to 3 O, and to F of the species", "atoms_like_it_with_itself": 2, "bond_lengths_ang": {"O": [1.71, 1.74, 1.94], "species F": [1.65]}, "height_over_the_clean_face's_outermost_heavy_atom_ang": 0.5, "binding_energy_eV": {"r²SCAN": 78.49, "HSE06": 78.45, "PBEsol": 78.36}, "shifts": [{"from": "the substrate's own line", "eV": {"r²SCAN": -0.2, "HSE06": -0.12, "PBEsol": -0.11}, "initial-state_part_in_r²SCAN_eV": -0.77, "final-state_part_in_r²SCAN_eV": 0.57}], "in_r²SCAN": {"bader_charge_without_and_with_the_hole_e": [2.49, 3.0], "range_of_the_like_atoms'_initial-state_shifts_from_this_one_eV": [0.0, 0.27], "correction_for_the_hole's_images_already_included_eV": 2.24}}, {"line": "Al 2p3/2", "atom": "Al8", "which_is": "surface Al bonded to 3 O, and to F of the species", "atoms_like_it_with_itself": 1, "bond_lengths_ang": {"O": [1.69, 1.7, 1.83], "species F": [1.74]}, "height_over_the_clean_face's_outermost_heavy_atom_ang": 0.3, "binding_energy_eV": {"r²SCAN": 79.21, "HSE06": 79.17, "PBEsol": 79.05}, "shifts": [{"from": "the substrate's own line", "eV": {"r²SCAN": 0.51, "HSE06": 0.6, "PBEsol": 0.58}, "initial-state_part_in_r²SCAN_eV": 0.04, "final-state_part_in_r²SCAN_eV": 0.47}], "in_r²SCAN": {"bader_charge_without_and_with_the_hole_e": [2.48, 2.99], "correction_for_the_hole's_images_already_included_eV": 2.2}}, {"line": "O 1s", "atom": "O9", "which_is": "surface O bonded to 2 Al, and to W of the species", "atoms_like_it_with_itself": 1, "bond_lengths_ang": {"Al": [2.0, 2.15], "species W": [1.86]}, "height_over_the_clean_face's_outermost_heavy_atom_ang": 0.3, "doubt": "Its energy was slow to settle, probably as electrons drifted into a level that the hole pulls down. So every functional's value may include some or all of that transfer, and a measured line may be split, or lie higher. ", "binding_energy_eV": {"r²SCAN": 537.11, "HSE06": 537.14, "PBEsol": 537.14}, "shifts": [{"from": "the substrate's own line", "eV": {"r²SCAN": 1.78, "HSE06": 1.9, "PBEsol": 1.67}, "initial-state_part_in_r²SCAN_eV": 2.43, "final-state_part_in_r²SCAN_eV": -0.65}], "in_r²SCAN": {"bader_charge_without_and_with_the_hole_e": [-1.29, -0.81], "correction_for_the_hole's_images_already_included_eV": 2.26}}, {"line": "Al 2p3/2", "atom": "Al10", "which_is": "surface Al bonded to 5 O", "atoms_like_it_with_itself": 1, "bond_lengths_ang": {"O": [1.75, 1.78, 1.79, 1.95, 2.12]}, "height_over_the_clean_face's_outermost_heavy_atom_ang": -1.6, "binding_energy_eV": {"r²SCAN": 79.54, "HSE06": 79.47, "PBEsol": 79.29}, "shifts": [{"from": "the substrate's own line", "eV": {"r²SCAN": 0.85, "HSE06": 0.9, "PBEsol": 0.81}, "initial-state_part_in_r²SCAN_eV": 0.76, "final-state_part_in_r²SCAN_eV": 0.09}], "in_r²SCAN": {"bader_charge_without_and_with_the_hole_e": [2.5, 2.94], "correction_for_the_hole's_images_already_included_eV": 2.1}}], "agreement_of_the_functionals": {"shifts_whose_sign_they_agree_on": 10, "shifts_whose_sign_they_disagree_on": 0, "their_mean_span": "0.15 eV, or 7% of the shifts' mean size"}, "clean_face's_top_atoms'_binding_energies_in_r²SCAN_eV": ["Al bonded to 3 O, 0.0 Å deep: 79.04", "O bonded to 3 Al, 0.1 Å deep: 535.48", "Al bonded to 6 O, 1.0 Å deep: 78.19", "Al bonded to 6 O, 1.3 Å deep: 78.65"], "structure": {"about": "In Å, with z along the outward normal. The atoms with lines are numbered, and the rest of the species and the slab's nearest atoms follow.", "cell_ang": [[12.576, 0.0, 0.0], [-6.288, 10.891, 0.0], [0.0, 0.0, 20.0]], "atoms": ["W1 0.00 0.00 0.00", "F2 -0.54 -2.05 0.43", "F3 -2.09 2.53 0.73", "F4 3.12 0.80 0.85", "F5 0.48 1.61 0.74", "O6 -0.38 1.40 -1.46", "Al7 -2.04 2.25 -0.90", "Al8 -0.91 -2.65 -1.15", "O9 1.42 -0.46 -1.10", "Al10 -0.15 0.05 -3.07", "F -1.72 0.08 0.66", "F 0.86 -0.55 1.52", "Al 2.98 0.75 -0.79", "O -2.22 -3.62 -1.59", "O 0.63 -3.12 -1.68", "O -2.12 3.76 -1.70", "O -3.09 1.09 -1.65", "O -1.68 0.50 -3.80", "O 1.11 1.15 -3.70", "O 0.38 -1.53 -3.74", "O -1.04 -0.88 -1.61", "Al 0.84 2.59 -2.42", "Al 1.79 -2.06 -2.49", "Al -2.76 -0.44 -2.47", "O 3.27 -2.46 -1.57", "O -0.53 3.06 -3.71", "O 2.36 2.13 -1.62", "O 0.45 4.11 -1.57", "O 4.24 -0.03 -1.64", "O -4.76 3.09 -1.60", "Al -3.64 4.19 -2.49", "Al -1.85 -5.16 -2.46", "O 2.83 -1.05 -3.68", "O -0.33 -5.57 -1.59", "O -0.73 -4.19 -3.76", "O -2.42 -1.90 -3.69"]}, "run_times": ["the ground state of a slab in VASP, in PBEsol and then r²SCAN and then HSE06, with its answer to a field (147 atoms): 2,039 s on 16 vCPUs (AMD EPYC).", "a core hole of a slab in VASP, in PBEsol and then r²SCAN and then HSE06, 10 runs (147 atoms): 1,123 to 2,062 s each on 16 vCPUs (AMD EPYC, Intel Xeon).", "a core hole of a slab in VASP, in r²SCAN and then HSE06 (147 atoms): 1,612 s on 16 vCPUs (AMD EPYC)."]}